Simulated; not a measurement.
{"material": "amorphous TiO₂ on SiGe", "family": "amorphous insulators on silicon, germanium and other cubic channels", "design": {"channel": "SiGe", "host": "Ti", "guest": null, "share": 0.2, "nitrogen": 0}, "what": "one periodic stack of amorphous TiO₂ and SiGe(001), with two interfaces", "formula": "Ti40Ge44O96Si44", "method": "A stack is periodic, with two abrupt interfaces on SiGe(001), and has no native oxide, interlayer, hydrogen or fixed charge. The insulator has just enough extra anions to take the electrons of the faces' cut bonds. The channel is an unstrained, ordered cell of eight atoms, and not a random alloy. The insulator was melted and quenched between the faces by the learned potential PET-MAD, with every mass set to 25 u, under restraints that keep the channel whole, its back bonds free of anions, the anions apart and the film unpolarised. Then r²SCAN relaxed it for up to about eight steps at one k-point, with the channel's inner planes held, and lined up the two sides by the potentials at their atoms. The insulator's edges are medians over 6 cells of the glass alone, which PET-MAD quenched and r²SCAN relaxed. They are from PBE0 with 1/ε∞ of exact exchange, in one snapshot of PET-MAD's zero-point and 300 K vibrations. The channel's edges are HSE06's at r²SCAN's lattice, with the valence edge raised as spin–orbit coupling raises r²SCAN's. The code is our DFT code, but for the channel's lattice and spin–orbit shift and the glass's ε∞, which are VASP's.", "check_against_measurements": {"summary": "This method failed its check, against internal photoemission from one group on 12 channels and photoemission from seven groups on silicon. Between channels, a change in the insulator's conduction edge over the channel's valence edge was 0.68 eV off (root mean square), where 0.5 was allowed and predicting no change gives 0.70. A change of insulator was 0.69 eV off for electrons, against 0.64, and 0.87 for holes, against 0.92. Without silica, both were about twice as far off as predicting no change. Against internal photoemission, the conduction edges of insulators other than silica lay 0.5 eV too low on silicon, on average, and 0.5 eV too high on germanium. Barriers for holes were 0.7 eV too high on average, and Al₂O₃'s and HfO₂'s on silicon 0.9 to 2.3 eV too high. Nine of the alloy channels weren't compared, SiGe among them. The channel's gap, which the barrier for electrons subtracts, is unchecked, as are the density, the permittivity and the bonds.", "properties": {}}, "caveats": ["The potential feels no long-range field, and it sets where the ions near the interface end up, and so the interface's dipole. Melting eight pairs again in r²SCAN moved their mean barriers by up to 0.7 eV, and the standard errors leave that out.", "A stack has a gap if r²SCAN gives it over 0.3 eV at its one k-point. The others are averaged in, and the mean is unsound if they are the majority.", "By our own rule, a cell is partly crystallised if its cations' strongest Bragg peak is over half a perfect crystal's. Glassy ones have 0.15 to 0.4 of it, and some lie between.", "The hybrid's gaps of these glasses can miss those of real films by about 2 eV either way. Silica's is 9.9 eV against a measured 8.9 (Afanas'ev and Stesmans, 2000)."], "this_stack": {"electron_barrier_ev": 1.206, "hole_barrier_ev": 2.574, "r2scan_gap_at_one_k_point_ev": 0.305}, "mean_of_all_stacks": {"electron_barrier_ev": 0.527, "hole_barrier_ev": 3.253, "percent_with_a_gap": 90.0}, "partly_crystallised": false, "strongest_bragg_peak_of_the_cations": 0.238, "mean_atom_of_the_channel_faces": {"bonds_to_insulator_anions": 1.938, "bonds_to_insulator_cations": 0.0, "bonds_along_the_face": 0.0, "share_with_under_four_bonds": 0.125}, "largest_force_left_ev_angstrom": 0.178, "quench_ps": 14.1, "structure_from_learned_potential": {"lattice_angstrom": [[11.106, 0.0, 0.0], [0.0, 11.106, 0.0], [0.0, 0.0, 30.58]], "sites_fractional": [["Si", 0.9641, 0.9664, 0.4509], ["Ge", 0.2644, 0.2525, 0.4428], ["Si", 0.9895, 0.3991, 0.482], ["Ge", 0.2623, 0.7585, 0.4515], ["Si", 0.4622, 0.9807, 0.4642], ["Ge", 0.7476, 0.2608, 0.4599], ["Si", 0.4697, 0.4663, 0.4516], ["Ge", 0.7722, 0.7555, 0.4335], ["Si", 0.1042, 0.3726, 0.4128], ["Ge", 0.3906, 0.1122, 0.4058], ["Si", 0.1166, 0.8717, 0.4084], ["Ge", 0.3808, 0.6209, 0.4077], ["Si", 0.6189, 0.3699, 0.4082], ["Ge", 0.8716, 0.1276, 0.4108], ["Si", 0.6069, 0.8803, 0.412], ["Ge", 0.9017, 0.5928, 0.411], ["Si", 0.9991, 0.2459, 0.3639], ["Ge", 0.244, 0.9982, 0.3636], ["Si", 0.9988, 0.7454, 0.3631], ["Ge", 0.2387, 0.4987, 0.3658], ["Si", 0.5048, 0.2468, 0.362], ["Ge", 0.7421, 0.0014, 0.3653], ["Si", 0.5017, 0.7491, 0.3635], ["Ge", 0.7456, 0.5004, 0.3642], ["Si", 0.1223, 0.125, 0.3178], ["Ge", 0.3778, 0.375, 0.3178], ["Si", 0.1223, 0.625, 0.3178], ["Ge", 0.3778, 0.875, 0.3178], ["Si", 0.6223, 0.125, 0.3178], ["Ge", 0.8778, 0.375, 0.3178], ["Si", 0.6223, 0.625, 0.3178], ["Ge", 0.8778, 0.875, 0.3178], ["Si", 0.0027, 0.0, 0.2724], ["Ge", 0.2472, 0.25, 0.2724], ["Si", 0.0027, 0.5, 0.2724], ["Ge", 0.2472, 0.75, 0.2724], ["Si", 0.5027, 0.0, 0.2724], ["Ge", 0.7472, 0.25, 0.2724], ["Si", 0.5027, 0.5, 0.2724], ["Ge", 0.7472, 0.75, 0.2724], ["Si", 0.1223, 0.375, 0.227], ["Ge", 0.3778, 0.125, 0.227], ["Si", 0.1223, 0.875, 0.227], ["Ge", 0.3778, 0.625, 0.227], ["Si", 0.6223, 0.375, 0.227], ["Ge", 0.8778, 0.125, 0.227], ["Si", 0.6223, 0.875, 0.227], ["Ge", 0.8778, 0.625, 0.227], ["Si", 0.0027, 0.25, 0.1816], ["Ge", 0.2472, 0.0, 0.1816], ["Si", 0.0027, 0.75, 0.1816], ["Ge", 0.2472, 0.5, 0.1816], ["Si", 0.5027, 0.25, 0.1816], ["Ge", 0.7472, 0.0, 0.1816], ["Si", 0.5027, 0.75, 0.1816], ["Ge", 0.7472, 0.5, 0.1816], ["Si", 0.1223, 0.125, 0.1362], ["Ge", 0.3778, 0.375, 0.1362], ["Si", 0.1223, 0.625, 0.1362], ["Ge", 0.3778, 0.875, 0.1362], ["Si", 0.6223, 0.125, 0.1362], ["Ge", 0.8778, 0.375, 0.1362], ["Si", 0.6223, 0.625, 0.1362], ["Ge", 0.8778, 0.875, 0.1362], ["Si", 0.0034, 0.9981, 0.088], ["Ge", 0.2494, 0.2479, 0.0877], ["Si", 0.0115, 0.4926, 0.0917], ["Ge", 0.2471, 0.7475, 0.0899], ["Si", 0.499, 0.005, 0.0934], ["Ge", 0.754, 0.2443, 0.0893], ["Si", 0.5082, 0.497, 0.0898], ["Ge", 0.7519, 0.7463, 0.0894], ["Si", 0.1246, 0.3729, 0.0411], ["Ge", 0.3846, 0.1237, 0.0432], ["Si", 0.1185, 0.8668, 0.0424], ["Ge", 0.3873, 0.6267, 0.046], ["Si", 0.6324, 0.3732, 0.0444], ["Ge", 0.8833, 0.1219, 0.0397], ["Si", 0.6195, 0.8841, 0.0508], ["Ge", 0.8945, 0.6169, 0.047], ["Si", 0.9897, 0.2651, 0.994], ["Ge", 0.2715, 0.9719, 0.0], ["Si", 0.0168, 0.7223, 0.9958], ["Ge", 0.2466, 0.5214, 0.9972], ["Si", 0.5268, 0.236, 0.0004], ["Ge", 0.7205, 0.014, 0.9982], ["Si", 0.4931, 0.7752, 0.005], ["Ge", 0.7864, 0.4779, 0.9987], ["O", 0.7784, 0.2967, 0.7165], ["O", 0.0423, 0.4005, 0.7271], ["O", 0.4989, 0.2503, 0.8847], ["O", 0.5893, 0.7231, 0.9706], ["Ti", 0.5266, 0.6922, 0.6783], ["Ti", 0.0186, 0.6657, 0.8555], ["Ti", 0.9101, 0.9782, 0.8431], ["Ti", 0.0097, 0.9131, 0.5683], ["O", 0.1031, 0.2105, 0.8617], ["O", 0.5622, 0.1552, 0.5946], ["O", 0.6573, 0.9166, 0.6457], ["Ti", 0.7371, 0.4502, 0.7809], ["O", 0.2517, 0.5339, 0.7538], ["O", 0.0513, 0.7673, 0.5474], ["O", 0.632, 0.7961, 0.7148], ["O", 0.025, 0.5226, 0.5056], ["Ti", 0.5624, 0.0942, 0.888], ["Ti", 0.1093, 0.7822, 0.6651], ["O", 0.2141, 0.6794, 0.4964], ["O", 0.1358, 0.6412, 0.9764], ["O", 0.9073, 0.7579, 0.9641], ["O", 0.2368, 0.4544, 0.6428], ["O", 0.0759, 0.6125, 0.6887], ["O", 0.4006, 0.6058, 0.8247], ["O", 0.1084, 0.0587, 0.571], ["Ti", 0.3564, 0.8485, 0.6272], ["O", 0.8905, 0.3644, 0.979], ["O", 0.8103, 0.7503, 0.7711], ["O", 0.7189, 0.1324, 0.8918], ["O", 0.0865, 0.8297, 0.7222], ["Ti", 0.4453, 0.4614, 0.7277], ["O", 0.3531, 0.3784, 0.4634], ["O", 0.3518, 0.1699, 0.8076], ["O", 0.7201, 0.5687, 0.8231], ["O", 0.3397, 0.7791, 0.9016], ["O", 0.1104, 0.2152, 0.7785], ["O", 0.4722, 0.9629, 0.7547], ["O", 0.0044, 0.0082, 0.4999], ["O", 0.7283, 0.9208, 0.9513], ["O", 0.2703, 0.5314, 0.5581], ["O", 0.0209, 0.8693, 0.6273], ["O", 0.6696, 0.6059, 0.6725], ["Ti", 0.1088, 0.0952, 0.9089], ["O", 0.8499, 0.3904, 0.4669], ["O", 0.6957, 0.0189, 0.7448], ["O", 0.2835, 0.7915, 0.7871], ["O", 0.8594, 0.7833, 0.6758], ["Ti", 0.7697, 0.704, 0.7141], ["O", 0.0613, 0.1989, 0.9549], ["O", 0.5943, 0.1331, 0.8225], ["O", 0.4372, 0.0753, 0.6813], ["O", 0.6294, 0.353, 0.6486], ["O", 0.3518, 0.2102, 0.6183], ["Ti", 0.0923, 0.1383, 0.5216], ["O", 0.7601, 0.5601, 0.9497], ["O", 0.4586, 0.0341, 0.9304], ["O", 0.1905, 0.5836, 0.863], ["Ti", 0.2832, 0.4922, 0.8184], ["O", 0.0186, 0.2844, 0.5135], ["O", 0.3479, 0.3858, 0.8596], ["O", 0.4083, 0.3261, 0.6901], ["O", 0.8083, 0.5369, 0.7349], ["O", 0.3073, 0.5157, 0.9419], ["Ti", 0.4402, 0.4055, 0.9134], ["O", 0.222, 0.1632, 0.7007], ["O", 0.7702, 0.3636, 0.8836], ["O", 0.4596, 0.4637, 0.5929], ["Ti", 0.4348, 0.1173, 0.5645], ["Ti", 0.2676, 0.2898, 0.6568], ["Ti", 0.5897, 0.9751, 0.7953], ["O", 0.4585, 0.7106, 0.6179], ["Ti", 0.7893, 0.1337, 0.7107], ["O", 0.0913, 0.7492, 0.9014], ["O", 0.8521, 0.9279, 0.5762], ["O", 0.1055, 0.4376, 0.8096], ["Ti", 0.5778, 0.9691, 0.6962], ["O", 0.0877, 0.2957, 0.6555], ["O", 0.4718, 0.6442, 0.7404], ["Ti", 0.0946, 0.5438, 0.7489], ["O", 0.2322, 0.9184, 0.6676], ["O", 0.3871, 0.2667, 0.5398], ["O", 0.0616, 0.6776, 0.792], ["O", 0.0458, 0.9585, 0.8099], ["O", 0.6287, 0.3405, 0.8116], ["O", 0.5082, 0.5014, 0.5008], ["O", 0.2319, 0.0227, 0.8663], ["O", 0.4011, 0.3914, 0.7824], ["Ti", 0.2264, 0.6668, 0.9121], ["Ti", 0.7465, 0.2355, 0.8445], ["O", 0.9144, 0.5601, 0.8754], ["O", 0.3797, 0.8544, 0.987], ["Ti", 0.1298, 0.8386, 0.7772], ["Ti", 0.7408, 0.7535, 0.9441], ["Ti", 0.0468, 0.4751, 0.6484], ["O", 0.4421, 0.8513, 0.6804], ["O", 0.8471, 0.0547, 0.661], ["Ti", 0.7463, 0.5208, 0.8872], ["O", 0.4228, 0.5552, 0.6739], ["Ti", 0.0682, 0.2352, 0.7146], ["Ti", 0.8198, 0.9136, 0.637], ["O", 0.6273, 0.1417, 0.9817], ["O", 0.0539, 0.5486, 0.597], ["Ti", 0.7494, 0.7608, 0.824], ["O", 0.9095, 0.7952, 0.8482], ["O", 0.7158, 0.7154, 0.889], ["O", 0.221, 0.1532, 0.4865], ["O", 0.3655, 0.8739, 0.47], ["Ti", 0.4677, 0.282, 0.8232], ["O", 0.2277, 0.0001, 0.7638], ["O", 0.7474, 0.9365, 0.8284], ["O", 0.8815, 0.4522, 0.6522], ["Ti", 0.3488, 0.5659, 0.618], ["Ti", 0.2081, 0.1019, 0.8109], ["Ti", 0.0206, 0.2989, 0.8183], ["O", 0.4541, 0.3191, 0.9662], ["Ti", 0.1178, 0.6154, 0.5424], ["Ti", 0.4356, 0.7282, 0.7888], ["O", 0.8826, 0.1454, 0.828], ["Ti", 0.3984, 0.4279, 0.5408], ["O", 0.4922, 0.0504, 0.5082], ["O", 0.6005, 0.441, 0.735], ["O", 0.3766, 0.9661, 0.5876], ["Ti", 0.528, 0.2271, 0.6499], ["O", 0.5639, 0.49, 0.9013], ["O", 0.6371, 0.1331, 0.6796], ["O", 0.4778, 0.9669, 0.8545], ["Ti", 0.3587, 0.9431, 0.8967], ["O", 0.2334, 0.7219, 0.6264], ["O", 0.8623, 0.8645, 0.4606], ["O", 0.5807, 0.7996, 0.8074], ["O", 0.9539, 0.1331, 0.7255], ["O", 0.9798, 0.01, 0.8975], ["O", 0.222, 0.0008, 0.9456], ["Ti", 0.7417, 0.4349, 0.682], ["O", 0.862, 0.3572, 0.8044], ["Ti", 0.3084, 0.0139, 0.709]]}, "structure_after_r2scan": {"lattice_angstrom": [[11.106, 0.0, 0.0], [0.0, 11.106, 0.0], [0.0, 0.0, 30.58]], "sites_fractional": [["Si", 0.9706, 0.9642, 0.4509], ["Ge", 0.2688, 0.2579, 0.4475], ["Si", 0.9922, 0.3987, 0.4808], ["Ge", 0.2623, 0.7629, 0.4521], ["Si", 0.4616, 0.9812, 0.4653], ["Ge", 0.759, 0.2772, 0.4484], ["Si", 0.4653, 0.478, 0.4515], ["Ge", 0.7742, 0.7629, 0.4337], ["Si", 0.1086, 0.3686, 0.4145], ["Ge", 0.3879, 0.115, 0.4084], ["Si", 0.1184, 0.8704, 0.4082], ["Ge", 0.3773, 0.6281, 0.4069], ["Si", 0.6079, 0.3783, 0.4068], ["Ge", 0.879, 0.1233, 0.4096], ["Si", 0.604, 0.8793, 0.4139], ["Ge", 0.8973, 0.6009, 0.4105], ["Si", 0.0028, 0.249, 0.3634], ["Ge", 0.245, 0.9991, 0.3638], ["Si", 0.0003, 0.7459, 0.3627], ["Ge", 0.2389, 0.4978, 0.3659], ["Si", 0.5017, 0.2442, 0.362], ["Ge", 0.7398, 0.9989, 0.3656], ["Si", 0.5027, 0.7506, 0.363], ["Ge", 0.7471, 0.5004, 0.364], ["Si", 0.1223, 0.125, 0.3178], ["Ge", 0.3778, 0.375, 0.3178], ["Si", 0.1223, 0.625, 0.3178], ["Ge", 0.3778, 0.875, 0.3178], ["Si", 0.6223, 0.125, 0.3178], ["Ge", 0.8778, 0.375, 0.3178], ["Si", 0.6223, 0.625, 0.3178], ["Ge", 0.8778, 0.875, 0.3178], ["Si", 0.0027, 0.0, 0.2724], ["Ge", 0.2472, 0.25, 0.2724], ["Si", 0.0027, 0.5, 0.2724], ["Ge", 0.2472, 0.75, 0.2724], ["Si", 0.5027, 0.0, 0.2724], ["Ge", 0.7472, 0.25, 0.2724], ["Si", 0.5027, 0.5, 0.2724], ["Ge", 0.7472, 0.75, 0.2724], ["Si", 0.1223, 0.375, 0.227], ["Ge", 0.3778, 0.125, 0.227], ["Si", 0.1223, 0.875, 0.227], ["Ge", 0.3778, 0.625, 0.227], ["Si", 0.6223, 0.375, 0.227], ["Ge", 0.8778, 0.125, 0.227], ["Si", 0.6223, 0.875, 0.227], ["Ge", 0.8778, 0.625, 0.227], ["Si", 0.0027, 0.25, 0.1816], ["Ge", 0.2472, 0.0, 0.1816], ["Si", 0.0027, 0.75, 0.1816], ["Ge", 0.2472, 0.5, 0.1816], ["Si", 0.5027, 0.25, 0.1816], ["Ge", 0.7472, 0.0, 0.1816], ["Si", 0.5027, 0.75, 0.1816], ["Ge", 0.7472, 0.5, 0.1816], ["Si", 0.1223, 0.125, 0.1362], ["Ge", 0.3778, 0.375, 0.1362], ["Si", 0.1223, 0.625, 0.1362], ["Ge", 0.3778, 0.875, 0.1362], ["Si", 0.6223, 0.125, 0.1362], ["Ge", 0.8778, 0.375, 0.1362], ["Si", 0.6223, 0.625, 0.1362], ["Ge", 0.8778, 0.875, 0.1362], ["Si", 0.0026, 0.9995, 0.0885], ["Ge", 0.2485, 0.2498, 0.0883], ["Si", 0.0094, 0.4947, 0.092], ["Ge", 0.2471, 0.7483, 0.09], ["Si", 0.497, 0.0074, 0.0935], ["Ge", 0.7537, 0.246, 0.0895], ["Si", 0.5066, 0.4988, 0.0903], ["Ge", 0.7505, 0.7486, 0.0902], ["Si", 0.1252, 0.3768, 0.0415], ["Ge", 0.3836, 0.1285, 0.043], ["Si", 0.1195, 0.8706, 0.0428], ["Ge", 0.3887, 0.6299, 0.0456], ["Si", 0.6322, 0.3774, 0.0452], ["Ge", 0.8843, 0.1248, 0.04], ["Si", 0.6196, 0.8869, 0.0517], ["Ge", 0.8919, 0.6208, 0.0479], ["Si", 0.9898, 0.2709, 0.9955], ["Ge", 0.2718, 0.9758, 0.001], ["Si", 0.0162, 0.7272, 0.9979], ["Ge", 0.2447, 0.5274, 0.9982], ["Si", 0.5275, 0.2416, 0.0015], ["Ge", 0.7192, 0.019, 0.0004], ["Si", 0.4939, 0.781, 0.0057], ["Ge", 0.7865, 0.4812, 0.0], ["O", 0.7975, 0.3017, 0.7148], ["O", 0.0626, 0.4119, 0.7252], ["O", 0.4986, 0.2591, 0.885], ["O", 0.5905, 0.7289, 0.9712], ["Ti", 0.535, 0.7034, 0.6802], ["Ti", 0.0236, 0.6788, 0.8565], ["Ti", 0.9171, 0.9883, 0.8435], ["Ti", 0.0136, 0.9119, 0.569], ["O", 0.1068, 0.2233, 0.8626], ["O", 0.575, 0.1567, 0.5959], ["O", 0.6598, 0.9234, 0.646], ["Ti", 0.7431, 0.462, 0.7831], ["O", 0.258, 0.5527, 0.7557], ["O", 0.0582, 0.7667, 0.5482], ["O", 0.6367, 0.8075, 0.7168], ["O", 0.0315, 0.5157, 0.5077], ["Ti", 0.5609, 0.1032, 0.8887], ["Ti", 0.1209, 0.7931, 0.6662], ["O", 0.2192, 0.6758, 0.4962], ["O", 0.1342, 0.6462, 0.9778], ["O", 0.9089, 0.7649, 0.9654], ["O", 0.2491, 0.463, 0.6446], ["O", 0.0871, 0.6253, 0.6889], ["O", 0.4025, 0.6246, 0.8267], ["O", 0.0994, 0.0635, 0.5735], ["Ti", 0.3638, 0.8616, 0.6284], ["O", 0.8883, 0.3673, 0.98], ["O", 0.8147, 0.7592, 0.7732], ["O", 0.7191, 0.1407, 0.893], ["O", 0.0847, 0.843, 0.7226], ["Ti", 0.4598, 0.4683, 0.7276], ["O", 0.3519, 0.39, 0.4654], ["O", 0.3544, 0.1847, 0.8089], ["O", 0.7226, 0.5802, 0.8245], ["O", 0.3411, 0.7886, 0.9017], ["O", 0.1126, 0.2278, 0.7791], ["O", 0.4785, 0.9818, 0.7546], ["O", 0.0201, 0.0053, 0.4988], ["O", 0.73, 0.9272, 0.953], ["O", 0.2807, 0.5389, 0.5602], ["O", 0.026, 0.872, 0.6281], ["O", 0.6748, 0.6147, 0.6752], ["Ti", 0.1132, 0.1069, 0.9096], ["O", 0.8474, 0.4011, 0.467], ["O", 0.7065, 0.0266, 0.7458], ["O", 0.2951, 0.8044, 0.7789], ["O", 0.8597, 0.7942, 0.6774], ["Ti", 0.7748, 0.7137, 0.7165], ["O", 0.0624, 0.2073, 0.9558], ["O", 0.5987, 0.1429, 0.823], ["O", 0.4454, 0.0875, 0.6808], ["O", 0.6423, 0.3604, 0.6488], ["O", 0.3623, 0.2205, 0.6163], ["Ti", 0.0938, 0.1409, 0.5232], ["O", 0.7636, 0.5664, 0.9508], ["O", 0.4611, 0.0429, 0.9316], ["O", 0.1938, 0.5956, 0.864], ["Ti", 0.2877, 0.5081, 0.8186], ["O", 0.0069, 0.2767, 0.5102], ["O", 0.3551, 0.401, 0.8595], ["O", 0.422, 0.3351, 0.689], ["O", 0.8164, 0.5454, 0.7364], ["O", 0.3079, 0.5237, 0.9431], ["Ti", 0.4427, 0.4144, 0.9144], ["O", 0.2347, 0.1776, 0.7016], ["O", 0.7772, 0.3739, 0.8845], ["O", 0.475, 0.4864, 0.5943], ["Ti", 0.4473, 0.1289, 0.5647], ["Ti", 0.2791, 0.2957, 0.657], ["Ti", 0.601, 0.9887, 0.7957], ["O", 0.4694, 0.726, 0.6213], ["Ti", 0.8056, 0.1394, 0.7106], ["O", 0.0935, 0.759, 0.9034], ["O", 0.8555, 0.9252, 0.5763], ["O", 0.112, 0.4514, 0.8098], ["Ti", 0.589, 0.9813, 0.6965], ["O", 0.0979, 0.3043, 0.6545], ["O", 0.4899, 0.6461, 0.7432], ["Ti", 0.1016, 0.5565, 0.7489], ["O", 0.2401, 0.9257, 0.6696], ["O", 0.4232, 0.2837, 0.54], ["O", 0.0709, 0.6938, 0.7932], ["O", 0.0537, 0.9708, 0.8105], ["O", 0.6348, 0.3503, 0.8134], ["O", 0.5131, 0.5193, 0.4991], ["O", 0.2349, 0.0355, 0.8669], ["O", 0.4095, 0.4076, 0.7824], ["Ti", 0.2292, 0.6767, 0.9136], ["Ti", 0.7501, 0.2435, 0.8468], ["O", 0.9188, 0.5729, 0.8757], ["O", 0.3797, 0.8585, 0.9872], ["Ti", 0.1369, 0.8514, 0.7762], ["Ti", 0.7429, 0.7616, 0.9459], ["Ti", 0.0597, 0.4822, 0.6501], ["O", 0.4439, 0.8668, 0.6846], ["O", 0.854, 0.0612, 0.6592], ["Ti", 0.7505, 0.5308, 0.8889], ["O", 0.4274, 0.5693, 0.6763], ["Ti", 0.0825, 0.2415, 0.7135], ["Ti", 0.8236, 0.919, 0.6368], ["O", 0.6288, 0.1474, 0.9833], ["O", 0.0659, 0.5525, 0.598], ["Ti", 0.7523, 0.7718, 0.8263], ["O", 0.9131, 0.8089, 0.8494], ["O", 0.7197, 0.7241, 0.8901], ["O", 0.2342, 0.1718, 0.4961], ["O", 0.3596, 0.88, 0.4735], ["Ti", 0.4714, 0.2952, 0.8237], ["O", 0.2326, 0.0156, 0.7634], ["O", 0.7507, 0.9482, 0.8298], ["O", 0.8931, 0.4646, 0.6543], ["Ti", 0.3546, 0.5791, 0.6197], ["Ti", 0.2104, 0.1146, 0.811], ["Ti", 0.0264, 0.3134, 0.8193], ["O", 0.4565, 0.324, 0.9663], ["Ti", 0.1254, 0.6147, 0.5425], ["Ti", 0.4435, 0.738, 0.7885], ["O", 0.8852, 0.156, 0.829], ["Ti", 0.4165, 0.4447, 0.5425], ["O", 0.4974, 0.053, 0.5086], ["O", 0.6144, 0.4413, 0.7353], ["O", 0.3835, 0.9778, 0.589], ["Ti", 0.54, 0.235, 0.6501], ["O", 0.568, 0.4969, 0.9026], ["O", 0.6476, 0.1428, 0.6816], ["O", 0.4774, 0.9781, 0.8553], ["Ti", 0.3588, 0.9537, 0.8977], ["O", 0.2441, 0.7319, 0.6264], ["O", 0.8628, 0.8703, 0.4621], ["O", 0.5862, 0.814, 0.8078], ["O", 0.9692, 0.1338, 0.7237], ["O", 0.985, 0.0203, 0.8976], ["O", 0.2245, 0.0097, 0.9462], ["Ti", 0.7538, 0.442, 0.6832], ["O", 0.8703, 0.3708, 0.8045], ["Ti", 0.3349, 0.0081, 0.7125]]}, "definitions": "The barrier for holes is the channel's valence edge less the insulator's, and that for electrons is the insulator's conduction edge less the channel's. By our own rule, the glass's valence edge passes over one filled level for every 20 anions, which in oxides usually puts it 0.2 to 0.7 eV under the highest, and with nitrogen can put it further. Its conduction edge passes over up to as many empty levels that are spread over fewer than ten atoms.", "run_times": ["r²SCAN and HSE06 on the channel's crystal in our DFT code (8 atoms): 40 s on 16 vCPUs (AMD EPYC).", "melt, quench and vibrations of the glass with PET-MAD, 6 runs (105 atoms): 1,273 to 3,228 s each on 4 vCPUs (AMD EPYC, Intel Xeon).", "r²SCAN relaxation of the glass in our DFT code, 6 runs (105 atoms): 143 to 1,404 s each on 16 vCPUs (AMD EPYC, Intel Xeon).", "levels of the glass in our DFT code, once with HSE06 and twice with dielectric-dependent PBE0, 6 runs (105 atoms): 282 to 732 s each on 16 vCPUs (AMD EPYC).", "melt and quench of the insulator on the channel with PET-MAD, 10 runs (224 atoms): 685 to 1,403 s each on 16 vCPUs (AMD EPYC, Intel Xeon).", "r²SCAN relaxation of the stack in our DFT code, 10 runs (224 atoms): 160 to 587 s each on 16 vCPUs (AMD EPYC, Intel Xeon)."]}